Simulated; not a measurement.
{"formula": "NiPS3", "space_group": "C2/m", "property": "magnetic ground state among collinear orders", "method": {"name": "r²SCAN+rVV10", "program": "dft", "known_error": "On insulators without a U in our tests, it told rightly whether a magnet has a net moment or is an antiferromagnet in 124 of 135, missed measured ordered moments by 0.4 μB on average, and gave an order to 9 of 22 that really have none."}, "notes": ["The moments are spins alone, and a site's is that within a sphere whose radius is about 0.4 of its atom's shortest bond.", "A label such as S2 counts that element's sites, in the structure's order.", "Without a U, the gap in r²SCAN+rVV10 of a compound with moments on an open d shell can be several times too narrow."], "caution": "Some of these results are doubtful; see the notes after them.", "values": {"magnetic_order": "antiferromagnetic", "kind_of_order_is_decided_in_this_method": true, "net_moment_μB_per_formula_unit": 0.0, "site_moments_μB": {"Ni": [1.39, -1.39], "S2": [0.07, -0.07]}, "list_of_orders": [{"order": "the ground state's order (spins opposed in 1/3 of the Ni–Ni pairs at 3.36 Å and none at 6.64 Å)", "energy_meV_per_magnetic_atom": -55}, {"order": "spins opposed in 1/3 of the Ni–Ni pairs at 3.36 Å and 1/4 at 6.64 Å", "energy_meV_per_magnetic_atom": -55}, {"order": "spins opposed in 1/3 of the Ni–Ni pairs at 3.36 Å and 3/4 at 6.64 Å", "energy_meV_per_magnetic_atom": -54}, {"order": "spins opposed in 1/3 of the Ni–Ni pairs at 3.36 Å and all at 6.64 Å", "energy_meV_per_magnetic_atom": -54}, {"order": "spins opposed in all of the Ni–Ni pairs at 3.36 Å and half at 6.64 Å", "energy_meV_per_magnetic_atom": -47}, {"order": "parallel spins", "energy_meV_per_magnetic_atom": 0}]}, "structure": {"cell": {"a": 5.806, "b": 10.053, "c": 6.628, "beta": 106.89}, "sites": [["Ni", "4g", 0, 0.1666, 0], ["P", "4i", 0.4423, 0, 0.8295], ["S", "4i", 0.2385, 0, 0.241], ["S", "8j", 0.2516, 0.3288, 0.2403]], "relaxed_in": "r²SCAN+rVV10", "starting_structure": "a calculated one from the Materials Project"}, "ground_state": {"method": "r²SCAN+rVV10", "program": "dft", "energy_above_hull_meV_per_atom": 0}, "notes_on_the_results": {"notes": ["By their coarse meshes of k-points, the list's energies can be several meV off.", "Spins are opposed in 1/3 of the Ni–Ni pairs at 3.35 Å. The spins form (010) layers 1.7 to 3.3 Å apart, two up and two down.", "This is the lowest state found from 13 collinear starts. The list's distances and energies, per Ni, are from rougher runs with fewer k-points, on the structure relaxed from parallel spins. With the two compared states relaxed and with the full k-points, this state lies 56 meV per Ni below parallel spins. The list leaves out further states, from −5.5 up."]}}